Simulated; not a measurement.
{"material": "amorphous Al₁O₁.₂₉N₀.₁₄ on monolayer MoSe₂", "family": "amorphous insulators on monolayer channels", "design": {"channel": "MoSe2", "host": "Al", "guest": null, "share": 0.4, "nitrogen": 0.1}, "what": "one periodic stack of amorphous Al₁O₁.₂₉N₀.₁₄ and monolayer MoSe₂, with two interfaces", "formula": "Al61Mo12H8N9O82Se24", "method": "A stack is periodic, with one perfect trigonal prismatic sheet of 12 formula units between the two faces of a film of the insulator. The film was melted and quenched alone by the learned potential PET-MAD, with every mass set to 25 u, and four hydrogens on each face, which extra anions balance (two H₂O in an oxide). Restraints kept it within 21 Å, the anions apart, and each hydrogen on an anion near its face. That potential, with D3's dispersion, laid the sheet on the film and set the stack's height. Then r²SCAN+rVV10 relaxed its atoms for up to about eight steps at Γ, and r²SCAN at one other k-point lined up the sheet and the film's middle by the potentials at their atoms. The insulator's edges are medians over 6 cells of the glass alone, which PET-MAD quenched and r²SCAN relaxed. They are from PBE0 with 1/ε∞ of exact exchange, in one snapshot of PET-MAD's zero-point and 300 K vibrations. The sheet is cut from the 2H crystal, as r²SCAN+rVV10 relaxes that. Its edges are the free sheet's in HSE06, each moved as spin–orbit coupling moves r²SCAN's. The code is our DFT code, but for the crystal, the spin–orbit shifts and the glass's ε∞, which are VASP's.", "check_against_measurements": {"summary": "This method failed its check, against 20 barriers for holes by photoemission on MoS₂ and WS₂ of one or more layers. A change of insulator was 1.31 eV off (root mean square), where 0.5 was allowed and predicting no change gives 1.28. The values were 1.0 eV off, and the worst, one each of TiO₂ and ZnO, 2.5 eV. Three changes of channel on silica were 0.95 eV off, against 0.57. Six conduction edges by internal photoemission were from 0.4 eV too low to 1.4 eV too high. These figures are from before hydrogen was tethered to the anions in the melt. The channel's gap, which the barrier for electrons subtracts, is unchecked, as are the density, the permittivity and the bonds.", "properties": {}}, "caveats": ["The barriers rest on the dipoles of the film's faces, which the potential and the assumed amount of hydrogen set, and the standard errors leave that out. The potential feels no long-range field, and nothing keeps a film unpolarised. So a stack's barriers are for the film's middle, between faces whose own can differ by 2 eV. An insulator that is grown on a sheet may meet it quite differently, and its screening of the sheet's gap isn't included.", "A stack has a gap if r²SCAN gives it over 0.3 eV at its one k-point. The others are averaged in, and the mean is unsound if they are the majority.", "By our own rule, a cell is partly crystallised if its cations' strongest Bragg peak is over half a perfect crystal's. Glassy ones have 0.15 to 0.4 of it, and some lie between.", "The hybrid's gaps of these glasses can miss those of real films by about 2 eV either way. Silica's is 9.9 eV against a measured 8.9 (Afanas'ev and Stesmans, 2000).", "The quick quench leaves defects in some films, such as molecules of water, or silicon with under four anions."], "this_stack": {"electron_barrier_ev": 1.582, "hole_barrier_ev": 3.101, "r2scan_gap_at_one_k_point_ev": 1.989}, "mean_of_all_stacks": {"electron_barrier_ev": 1.577, "hole_barrier_ev": 3.103, "percent_with_a_gap": 100.0}, "partly_crystallised": false, "strongest_bragg_peak_of_the_cations": 0.215, "closest_pair_across_without_hydrogen": {"atoms": "Se–O", "angstrom": 2.98}, "hydrogens_on_no_anion": 0, "oxygens_with_two_or_more_hydrogens": 0, "quench_ps": 13.8, "structure_from_learned_potential": {"lattice_angstrom": [[11.46, 0.0, 0.0], [-5.73, 9.924, 0.0], [0.0, 0.0, 25.535]], "sites_fractional": [["Mo", 0.1339, 0.6591, 0.0532], ["Se", 0.7998, 0.3259, 0.9888], ["Se", 0.7985, 0.3255, 0.1183], ["Mo", 0.3, 0.9932, 0.0547], ["Se", 0.9665, 0.6614, 0.9895], ["Se", 0.9671, 0.6597, 0.1176], ["Mo", 0.1341, 0.1615, 0.0556], ["Se", 0.7999, 0.8262, 0.9896], ["Se", 0.7995, 0.8259, 0.1199], ["Mo", 0.3011, 0.4925, 0.054], ["Se", 0.9676, 0.1594, 0.9898], ["Se", 0.9656, 0.1602, 0.1195], ["Mo", 0.4662, 0.8253, 0.0545], ["Se", 0.1336, 0.4918, 0.9888], ["Se", 0.134, 0.4932, 0.1178], ["Mo", 0.4662, 0.3259, 0.054], ["Se", 0.1325, 0.9953, 0.9914], ["Se", 0.1337, 0.9934, 0.12], ["Mo", 0.6335, 0.6594, 0.0545], ["Se", 0.2996, 0.3257, 0.9895], ["Se", 0.3021, 0.3281, 0.1196], ["Mo", 0.8008, 0.9928, 0.0547], ["Se", 0.4676, 0.66, 0.9894], ["Se", 0.4666, 0.6591, 0.1193], ["Mo", 0.6328, 0.1596, 0.0538], ["Se", 0.301, 0.827, 0.9892], ["Se", 0.2977, 0.8238, 0.1183], ["Mo", 0.7987, 0.4917, 0.0538], ["Se", 0.4656, 0.159, 0.9891], ["Se", 0.467, 0.1597, 0.1191], ["Mo", 0.9662, 0.828, 0.0549], ["Se", 0.633, 0.4933, 0.989], ["Se", 0.6331, 0.4919, 0.1188], ["Mo", 0.966, 0.3256, 0.0541], ["Se", 0.6339, 0.9922, 0.9904], ["Se", 0.6326, 0.9929, 0.1191], ["Al", 0.4051, 0.4252, 0.6491], ["O", 0.4277, 0.8347, 0.6982], ["N", 0.8716, 0.5428, 0.8573], ["O", 0.5165, 0.8047, 0.7826], ["Al", 0.8888, 0.4684, 0.344], ["Al", 0.2916, 0.929, 0.3579], ["O", 0.5846, 0.1386, 0.4257], ["O", 0.9191, 0.9904, 0.7406], ["O", 0.4305, 0.5772, 0.4876], ["O", 0.5917, 0.51, 0.6598], ["O", 0.2284, 0.3098, 0.6362], ["Al", 0.8814, 0.5766, 0.4502], ["O", 0.2585, 0.2449, 0.5387], ["O", 0.919, 0.9558, 0.4115], ["Al", 0.9303, 0.6102, 0.232], ["Al", 0.1737, 0.7585, 0.4617], ["O", 0.3786, 0.3956, 0.2735], ["O", 0.1848, 0.9324, 0.8839], ["Al", 0.5022, 0.7232, 0.7192], ["Al", 0.8538, 0.2598, 0.6414], ["N", 0.892, 0.6046, 0.3084], ["Al", 0.3255, 0.8611, 0.653], ["Al", 0.7631, 0.945, 0.4298], ["O", 0.8962, 0.1016, 0.3221], ["O", 0.6069, 0.0697, 0.7634], ["O", 0.3078, 0.8911, 0.4248], ["Al", 0.9055, 0.245, 0.3437], ["O", 0.1366, 0.9188, 0.3502], ["Al", 0.2193, 0.2484, 0.7982], ["O", 0.8026, 0.3752, 0.7624], ["O", 0.244, 0.522, 0.5673], ["Al", 0.2738, 0.6318, 0.3303], ["Al", 0.4886, 0.2443, 0.8032], ["Al", 0.6142, 0.4998, 0.5887], ["Al", 0.3214, 0.6152, 0.6256], ["N", 0.4819, 0.8818, 0.5008], ["O", 0.8151, 0.2346, 0.573], ["Al", 0.913, 0.0558, 0.805], ["O", 0.9099, 0.9016, 0.6301], ["O", 0.1357, 0.0787, 0.6641], ["Al", 0.6581, 0.229, 0.7298], ["Al", 0.8946, 0.7157, 0.5608], ["Al", 0.5, 0.7481, 0.4724], ["O", 0.5191, 0.244, 0.7381], ["Al", 0.2441, 0.4592, 0.7448], ["Al", 0.6233, 0.8092, 0.8343], ["Al", 0.3349, 0.5101, 0.4263], ["Al", 0.8916, 0.8333, 0.7723], ["O", 0.4499, 0.7068, 0.4065], ["O", 0.8251, 0.6897, 0.737], ["O", 0.0614, 0.8751, 0.7836], ["O", 0.4857, 0.7472, 0.6001], ["O", 0.4386, 0.062, 0.334], ["O", 0.7325, 0.5481, 0.4225], ["O", 0.7552, 0.2791, 0.3571], ["O", 0.6835, 0.214, 0.6628], ["Al", 0.1487, 0.8128, 0.7427], ["O", 0.9693, 0.116, 0.5252], ["Al", 0.5239, 0.9027, 0.5689], ["Al", 0.8201, 0.1084, 0.5346], ["Al", 0.0207, 0.9144, 0.4526], ["Al", 0.5656, 0.4338, 0.4185], ["N", 0.3613, 0.5514, 0.6872], ["Al", 0.6479, 0.7698, 0.6144], ["O", 0.0432, 0.6464, 0.7168], ["O", 0.3857, 0.0715, 0.5048], ["Al", 0.7738, 0.6615, 0.2838], ["O", 0.6217, 0.6102, 0.3147], ["Al", 0.0235, 0.7931, 0.3102], ["O", 0.8031, 0.8777, 0.8219], ["Al", 0.771, 0.8311, 0.529], ["O", 0.5489, 0.3426, 0.3564], ["O", 0.6256, 0.231, 0.8387], ["Al", 0.3188, 0.4443, 0.5308], ["Al", 0.509, 0.529, 0.8154], ["O", 0.6184, 0.9574, 0.8642], ["Al", 0.5491, 0.2035, 0.6184], ["O", 0.1981, 0.7944, 0.5292], ["Al", 0.2391, 0.7682, 0.2561], ["Al", 0.2496, 0.1709, 0.6083], ["N", 0.7155, 0.6842, 0.5726], ["Al", 0.8706, 0.9479, 0.3419], ["O", 0.1605, 0.0822, 0.4621], ["Al", 0.9779, 0.4763, 0.7377], ["O", 0.2606, 0.7778, 0.3273], ["O", 0.9663, 0.5181, 0.4057], ["O", 0.8598, 0.5792, 0.5196], ["Al", 0.329, 0.1827, 0.4887], ["O", 0.7954, 0.6361, 0.2188], ["O", 0.6976, 0.8658, 0.3668], ["Al", 0.0776, 0.4456, 0.4331], ["O", 0.4591, 0.3235, 0.4631], ["O", 0.8508, 0.1587, 0.8191], ["Al", 0.1159, 0.2042, 0.4913], ["Al", 0.4871, 0.4374, 0.3229], ["O", 0.0792, 0.1052, 0.8275], ["Al", 0.5583, 0.6969, 0.3582], ["O", 0.3852, 0.8929, 0.2292], ["Al", 0.0368, 0.6067, 0.6425], ["O", 0.9532, 0.4206, 0.6709], ["Al", 0.3028, 0.9551, 0.5564], ["O", 0.2097, 0.5152, 0.3814], ["O", 0.5585, 0.6533, 0.8619], ["Al", 0.0616, 0.4446, 0.2474], ["O", 0.989, 0.7285, 0.617], ["O", 0.0254, 0.7608, 0.4428], ["O", 0.1421, 0.5933, 0.4778], ["O", 0.7133, 0.938, 0.5672], ["O", 0.9776, 0.397, 0.3097], ["O", 0.4392, 0.6758, 0.3082], ["O", 0.1993, 0.8932, 0.6806], ["O", 0.5588, 0.6127, 0.7553], ["Al", 0.826, 0.4112, 0.5461], ["O", 0.3145, 0.1661, 0.8129], ["N", 0.6711, 0.8019, 0.6833], ["O", 0.9412, 0.2781, 0.4108], ["O", 0.6795, 0.8096, 0.4722], ["O", 0.7604, 0.0781, 0.4659], ["O", 0.9623, 0.4874, 0.2112], ["O", 0.2993, 0.8897, 0.7792], ["O", 0.3299, 0.4247, 0.8023], ["O", 0.6653, 0.3706, 0.581], ["O", 0.9156, 0.1485, 0.6639], ["O", 0.1561, 0.2746, 0.739], ["O", 0.1919, 0.0011, 0.5835], ["Al", 0.7702, 0.2297, 0.4362], ["O", 0.1151, 0.3303, 0.2342], ["Al", 0.6768, 0.6417, 0.7062], ["O", 0.8098, 0.3552, 0.4814], ["Al", 0.0934, 0.2001, 0.678], ["Al", 0.1685, 0.003, 0.8283], ["Al", 0.0727, 0.9109, 0.6379], ["Al", 0.6857, 0.1149, 0.8262], ["Al", 0.1562, 0.6152, 0.5516], ["N", 0.2187, 0.6944, 0.623], ["Al", 0.5699, 0.1992, 0.3619], ["Al", 0.4524, 0.9093, 0.7607], ["N", 0.1903, 0.3766, 0.4675], ["O", 0.9887, 0.5095, 0.578], ["O", 0.4618, 0.4976, 0.3864], ["O", 0.9296, 0.8529, 0.5142], ["Al", 0.4581, 0.9994, 0.462], ["O", 0.2084, 0.5981, 0.2637], ["N", 0.4479, 0.998, 0.6033], ["O", 0.8899, 0.8356, 0.3025], ["O", 0.0878, 0.7706, 0.2472], ["Al", 0.8442, 0.9598, 0.6777], ["O", 0.5798, 0.4201, 0.8213], ["O", 0.4212, 0.2456, 0.6282], ["O", 0.447, 0.4703, 0.5806], ["Al", 0.7372, 0.4135, 0.822], ["O", 0.1148, 0.4803, 0.7665], ["H", 0.4363, 0.9661, 0.2532], ["H", 0.0527, 0.236, 0.2297], ["H", 0.2853, 0.3546, 0.2629], ["H", 0.4404, 0.6357, 0.275], ["H", 0.6225, 0.9664, 0.9024], ["H", 0.2557, 0.9827, 0.9085], ["H", 0.9658, 0.5574, 0.8593], ["H", 0.8593, 0.5964, 0.8859]]}, "structure_after_r2scan": {"lattice_angstrom": [[11.46, 0.0, 0.0], [-5.73, 9.924, 0.0], [0.0, 0.0, 25.535]], "sites_fractional": [["Mo", 0.0941, 0.6369, 0.0513], ["Se", 0.7604, 0.3046, 0.9873], ["Se", 0.7602, 0.3043, 0.1179], ["Mo", 0.2593, 0.9703, 0.053], ["Se", 0.9264, 0.6394, 0.9879], ["Se", 0.929, 0.638, 0.1165], ["Mo", 0.0942, 0.139, 0.0535], ["Se", 0.7608, 0.8048, 0.9877], ["Se", 0.7595, 0.8041, 0.1187], ["Mo", 0.2618, 0.4708, 0.0516], ["Se", 0.9274, 0.1373, 0.9878], ["Se", 0.9266, 0.1383, 0.1183], ["Mo", 0.4261, 0.8032, 0.0528], ["Se", 0.0936, 0.4695, 0.9865], ["Se", 0.0964, 0.4714, 0.116], ["Mo", 0.4273, 0.3044, 0.0522], ["Se", 0.0915, 0.9719, 0.9891], ["Se", 0.0939, 0.9719, 0.1188], ["Mo", 0.5942, 0.6382, 0.0527], ["Se", 0.2601, 0.3029, 0.987], ["Se", 0.2626, 0.3062, 0.1177], ["Mo", 0.7609, 0.9707, 0.0531], ["Se", 0.4284, 0.6384, 0.9871], ["Se", 0.4265, 0.6368, 0.1178], ["Mo", 0.5938, 0.1384, 0.0526], ["Se", 0.2609, 0.8045, 0.9873], ["Se", 0.2579, 0.8012, 0.1171], ["Mo", 0.7599, 0.4705, 0.0526], ["Se", 0.4264, 0.1369, 0.9874], ["Se", 0.4269, 0.1378, 0.1178], ["Mo", 0.9263, 0.8055, 0.0535], ["Se", 0.5941, 0.4718, 0.9872], ["Se", 0.5935, 0.4707, 0.1178], ["Mo", 0.9267, 0.3043, 0.0525], ["Se", 0.5938, 0.9707, 0.9887], ["Se", 0.5931, 0.9709, 0.1178], ["Al", 0.4151, 0.4279, 0.6507], ["O", 0.4423, 0.8436, 0.6969], ["N", 0.8912, 0.5535, 0.8544], ["O", 0.5329, 0.814, 0.7807], ["Al", 0.8957, 0.4682, 0.3448], ["Al", 0.3, 0.9288, 0.3568], ["O", 0.5906, 0.1437, 0.4261], ["O", 0.9298, 0.0006, 0.7339], ["O", 0.4356, 0.5817, 0.4929], ["O", 0.6007, 0.5126, 0.6601], ["O", 0.238, 0.3119, 0.64], ["Al", 0.8911, 0.5929, 0.4468], ["O", 0.2582, 0.2456, 0.5415], ["O", 0.9333, 0.9594, 0.4134], ["Al", 0.9273, 0.6068, 0.2334], ["Al", 0.185, 0.7604, 0.4616], ["O", 0.3799, 0.4037, 0.2779], ["O", 0.1906, 0.9394, 0.8839], ["Al", 0.5171, 0.7313, 0.7178], ["Al", 0.8641, 0.2694, 0.6431], ["N", 0.8975, 0.6053, 0.3105], ["Al", 0.3356, 0.8693, 0.6535], ["Al", 0.7773, 0.9428, 0.4357], ["O", 0.904, 0.1004, 0.3225], ["O", 0.6165, 0.0782, 0.7631], ["O", 0.3179, 0.8918, 0.4241], ["Al", 0.9175, 0.2459, 0.3432], ["O", 0.1462, 0.9214, 0.3488], ["Al", 0.232, 0.2595, 0.8003], ["O", 0.8119, 0.3835, 0.7622], ["O", 0.2448, 0.5207, 0.5701], ["Al", 0.2728, 0.628, 0.3291], ["Al", 0.4996, 0.253, 0.8051], ["Al", 0.6234, 0.5043, 0.588], ["Al", 0.3273, 0.62, 0.6264], ["N", 0.4933, 0.8896, 0.5034], ["O", 0.8304, 0.2474, 0.5754], ["Al", 0.9254, 0.0676, 0.7998], ["O", 0.9176, 0.9275, 0.6145], ["O", 0.1334, 0.0758, 0.6626], ["Al", 0.6671, 0.2383, 0.7304], ["Al", 0.8978, 0.709, 0.5573], ["Al", 0.526, 0.7569, 0.4807], ["O", 0.5269, 0.251, 0.7396], ["Al", 0.2558, 0.4673, 0.7451], ["Al", 0.6409, 0.8206, 0.8326], ["Al", 0.3445, 0.5219, 0.431], ["Al", 0.907, 0.8472, 0.7672], ["O", 0.4718, 0.7141, 0.4142], ["O", 0.8465, 0.7073, 0.73], ["O", 0.0746, 0.8887, 0.7822], ["O", 0.4895, 0.7499, 0.5979], ["O", 0.4477, 0.0619, 0.3336], ["O", 0.7361, 0.5541, 0.4227], ["O", 0.7619, 0.2793, 0.3575], ["O", 0.6928, 0.2229, 0.6635], ["Al", 0.1593, 0.822, 0.7424], ["O", 0.9561, 0.0944, 0.5229], ["Al", 0.5393, 0.9154, 0.5714], ["Al", 0.8182, 0.1222, 0.5316], ["Al", 0.0351, 0.9181, 0.4534], ["Al", 0.5695, 0.4359, 0.4221], ["N", 0.3731, 0.5592, 0.6877], ["Al", 0.6418, 0.755, 0.6107], ["O", 0.0549, 0.6549, 0.7172], ["O", 0.3929, 0.0742, 0.5039], ["Al", 0.7756, 0.6595, 0.2878], ["O", 0.624, 0.6105, 0.3193], ["Al", 0.0295, 0.7935, 0.3104], ["O", 0.8181, 0.8897, 0.8167], ["Al", 0.8373, 0.8953, 0.545], ["O", 0.5496, 0.3416, 0.3599], ["O", 0.6385, 0.24, 0.8393], ["Al", 0.3211, 0.4445, 0.5334], ["Al", 0.5252, 0.5401, 0.8148], ["O", 0.6356, 0.9679, 0.8627], ["Al", 0.5578, 0.2094, 0.6189], ["O", 0.2056, 0.7982, 0.529], ["Al", 0.2391, 0.7643, 0.2541], ["Al", 0.2571, 0.1746, 0.61], ["N", 0.7292, 0.6881, 0.5731], ["Al", 0.8794, 0.9489, 0.3445], ["O", 0.17, 0.0881, 0.4636], ["Al", 0.989, 0.4857, 0.739], ["O", 0.2623, 0.7758, 0.3255], ["O", 0.9653, 0.5148, 0.408], ["O", 0.8664, 0.5747, 0.5157], ["Al", 0.3366, 0.1877, 0.4914], ["O", 0.7897, 0.6296, 0.2226], ["O", 0.7098, 0.8663, 0.3722], ["Al", 0.0824, 0.4463, 0.4352], ["O", 0.4692, 0.3338, 0.4704], ["O", 0.8623, 0.1694, 0.8137], ["Al", 0.116, 0.2014, 0.4929], ["Al", 0.4877, 0.4382, 0.3272], ["O", 0.088, 0.1141, 0.826], ["Al", 0.5666, 0.7022, 0.3622], ["O", 0.384, 0.8842, 0.2248], ["Al", 0.0454, 0.6156, 0.6434], ["O", 0.9631, 0.4296, 0.6722], ["Al", 0.3147, 0.9585, 0.5557], ["O", 0.2204, 0.5263, 0.385], ["O", 0.5751, 0.6656, 0.8606], ["Al", 0.0621, 0.4419, 0.2463], ["O", 0.9934, 0.7358, 0.6162], ["O", 0.0383, 0.7655, 0.4406], ["O", 0.1483, 0.5948, 0.4793], ["O", 0.7215, 0.9652, 0.5732], ["O", 0.9876, 0.3998, 0.3107], ["O", 0.4444, 0.6808, 0.313], ["O", 0.2074, 0.8999, 0.6796], ["O", 0.5782, 0.6238, 0.7544], ["Al", 0.8363, 0.4125, 0.546], ["O", 0.3254, 0.1763, 0.8155], ["N", 0.6819, 0.8052, 0.6785], ["O", 0.9528, 0.2814, 0.4097], ["O", 0.7086, 0.8298, 0.4869], ["O", 0.7669, 0.081, 0.463], ["O", 0.9577, 0.4828, 0.2128], ["O", 0.3107, 0.8931, 0.7778], ["O", 0.3452, 0.4357, 0.8018], ["O", 0.6735, 0.3741, 0.5809], ["O", 0.9255, 0.1583, 0.6635], ["O", 0.1667, 0.281, 0.7406], ["O", 0.206, 0.008, 0.5832], ["Al", 0.7781, 0.2304, 0.4334], ["O", 0.1107, 0.3249, 0.2319], ["Al", 0.6914, 0.6494, 0.7036], ["O", 0.8217, 0.3349, 0.486], ["Al", 0.0994, 0.2013, 0.6808], ["Al", 0.1763, 0.0133, 0.829], ["Al", 0.0812, 0.9146, 0.6336], ["Al", 0.6986, 0.1246, 0.8255], ["Al", 0.1636, 0.6203, 0.5525], ["N", 0.2274, 0.7024, 0.6234], ["Al", 0.5757, 0.2005, 0.3621], ["Al", 0.4652, 0.9161, 0.7599], ["N", 0.1938, 0.3766, 0.4706], ["O", 0.9956, 0.5197, 0.5793], ["O", 0.4609, 0.4941, 0.3906], ["O", 0.9545, 0.8557, 0.5158], ["Al", 0.4676, 0.0013, 0.4618], ["O", 0.2113, 0.5948, 0.2623], ["N", 0.4582, 0.0069, 0.6044], ["O", 0.8941, 0.8337, 0.3051], ["O", 0.0874, 0.7668, 0.2466], ["Al", 0.8488, 0.9681, 0.6698], ["O", 0.5939, 0.4298, 0.8215], ["O", 0.4293, 0.2507, 0.6294], ["O", 0.4544, 0.4754, 0.5826], ["Al", 0.75, 0.4217, 0.8227], ["O", 0.1265, 0.488, 0.7668], ["H", 0.445, 0.9577, 0.247], ["H", 0.0469, 0.2325, 0.2242], ["H", 0.2892, 0.35, 0.2649], ["H", 0.4515, 0.6451, 0.2795], ["H", 0.6172, 0.9663, 0.9003], ["H", 0.2635, 0.9831, 0.9084], ["H", 0.981, 0.5581, 0.8592], ["H", 0.885, 0.6154, 0.8811]]}, "definitions": "The barrier for holes is the channel's valence edge less the insulator's, and that for electrons is the insulator's conduction edge less the channel's. By our own rule, the glass's valence edge passes over one filled level for every 20 anions, which in oxides usually puts it 0.2 to 0.7 eV under the highest, and with nitrogen can put it further. Its conduction edge passes over up to as many empty levels that are spread over fewer than ten atoms.", "run_times": ["r²SCAN and HSE06 on the channel in our DFT code, 2 runs (3 to 12 atoms): 10 to 58 s each on 16 vCPUs (AMD EPYC).", "melt, quench and vibrations of the glass with PET-MAD, 6 runs (124 atoms): 1,336 to 3,092 s each on 4 vCPUs (AMD EPYC, Intel Xeon).", "r²SCAN relaxation of the glass in our DFT code, 6 runs (124 atoms): 96 to 401 s each on 16 vCPUs (AMD EPYC, Intel Xeon).", "levels of the glass in our DFT code, once with HSE06 and twice with dielectric-dependent PBE0, 6 runs (124 atoms): 102 to 258 s each on 16 vCPUs (AMD EPYC, Intel Xeon).", "melt and quench of the film with PET-MAD, 16 runs (160 atoms): 1,714 to 3,637 s each on 4 vCPUs (AMD EPYC).", "relaxation of the sheet on the film with PET-MAD and D3, 16 runs (196 atoms): 605 to 812 s each on 4 vCPUs (AMD EPYC).", "r²SCAN+rVV10 relaxation of the stack in our DFT code, 16 runs (196 atoms): 85 to 133 s each on 16 vCPUs (AMD EPYC, Intel Xeon)."]}